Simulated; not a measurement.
{"formula": "K4Fe4(PO4)5", "space_group": "Cc", "property": "orbital make-up of the electronic states", "method": {"name": "r²SCAN+U (U = 2.5 eV on Fe), with Löwdin's projections of the states", "program": "our DFT code", "known_error": "In our tests on eleven compounds of Cr to Ni, VASP's U, which acts on other orbitals than our DFT code's, gave the d states 1 to 9 points more of the valence edge, in one made the lowest empty state another band's, and moved the d states' centre up by up to 0.4 eV and the anion's p down by up to 0.6 in the five where those were compared, while another choice of orbitals often changes a share by 10 to 60% of itself."}, "notes": ["Our DFT code projects the states on free atoms' orbitals, made orthogonal by Löwdin's method, and our own script averages over energy, so counts and shares are approximate.", "A shell's centre is the mean energy of the middle 80% of its filled states, over all its element's atoms, and its marks are the means around their 10% and 90% points. Its count includes its share of the bonds, so a formally empty shell has one too.", "What a shell has below the lowest energy that is counted, as in the 2s bands of N, O and F, is left out, so its count can be short.", "Energies are from the valence-band top, and states are counted down to −12 eV, or −17 for K 3p. A shell may have gaps between its marks, so its centre is a mean and needn't be a level. Weight in a distant band can pull a mark far out, and the centre too.", "The U lowers the filled states of the shell that it acts on and raises the empty ones, so these figures depend on its size.", "The shares of the highest filled and the lowest empty state are means over any states that are degenerate with them. Those within 0.3 eV can differ, since a flatter band nearby can outweigh that state.", "The rest of the states lies in shells that aren't named, such as most elements' outer s, or in no orbital, as between the atoms. Most metals' empty p shells aren't projected on, so their neighbours' counts and shares take in part of that weight.", "The remaining notes are on the crystal's structure and ground state.", "In our tests on oxides, the gap in r²SCAN with a U missed measured ones by 0.5 eV on average, and was about as often too wide as too narrow.", "r²SCAN+U can choose the wrong magnetic order, or give one to a crystal that really has none.", "With a U, an order of the d orbitals can distort a crystal far more than it really does."], "caution": "The crystal's structure or ground state is in some doubt; see the notes after the results.", "values": {"filled_shells": {"K 3p": {"electrons_per_atom": 6.0, "centre_eV": -13.26, "lower_mark_eV": -13.4, "upper_mark_eV": -13.1}, "Fe 3d": {"electrons_per_atom": 5.8, "centre_eV": -6.61, "lower_mark_eV": -9.5, "upper_mark_eV": -2.1}, "P 3p": {"electrons_per_atom": 1.0, "centre_eV": -6.94, "lower_mark_eV": -8.8, "upper_mark_eV": -4.4}, "O 2p": {"electrons_per_atom": 5.1, "centre_eV": -4.76, "lower_mark_eV": -8.5, "upper_mark_eV": -2.5}}, "shares_within_0.3_eV_of_the_valence_band_top_percent": {"Fe 3d": 90, "O 2p": 8, "the rest": 1}, "shares_within_0.3_eV_of_the_conduction_band_bottom_percent": {"Fe 3d": 87, "O 2p": 10, "P 3p": 1, "the rest": 2}, "shares_of_the_highest_filled_state_percent": {"Fe 3d": 90, "O 2p": 8, "the rest": 1}, "shares_of_the_lowest_empty_state_percent": {"Fe 3d": 90, "O 2p": 7, "P 3p": 1, "the rest": 1}}, "structure": {"cell": {"a": 13.766, "b": 13.724, "c": 9.572, "beta": 90.54}, "sites": [["K", "4a", 0, 0.049, 0], ["K", "4a", 0.0658, 0.3822, 0.0954], ["K", "4a", 0.1625, 0.3766, 0.5899], ["K", "4a", 0.2315, 0.0507, 0.5196], ["Fe", "4a", 0.2343, 0.19, 0.8448], ["Fe", "4a", 0.3029, 0.383, 0.2585], ["Fe", "4a", 0.4243, 0.1178, 0.2656], ["Fe", "4a", 0.4926, 0.3093, 0.8406], ["P", "4a", 0.0243, 0.1633, 0.6839], ["P", "4a", 0.1978, 0.1663, 0.1898], ["P", "4a", 0.2742, 0.4138, 0.9159], ["P", "4a", 0.366, 0.2514, 0.5488], ["P", "4a", 0.4462, 0.0818, 0.9205], ["O", "4a", 0, 0.2696, 0.7221], ["O", "4a", 0.0067, 0.3277, 0.3787], ["O", "4a", 0.0466, 0.1556, 0.5276], ["O", "4a", 0.1101, 0.1245, 0.7669], ["O", "4a", 0.1117, 0.1301, 0.2787], ["O", "4a", 0.1729, 0.1497, 0.0377], ["O", "4a", 0.2055, 0.3312, 0.8752], ["O", "4a", 0.2174, 0.2745, 0.2243], ["O", "4a", 0.2404, 0.4946, 0.3343], ["O", "4a", 0.2641, 0.4385, 0.0715], ["O", "4a", 0.2786, 0.2227, 0.6354], ["O", "4a", 0.2876, 0.1047, 0.2325], ["O", "4a", 0.3393, 0.3375, 0.4515], ["O", "4a", 0.3401, 0.093, 0.8791], ["O", "4a", 0.3805, 0.3901, 0.8793], ["O", "4a", 0.3996, 0.1631, 0.4611], ["O", "4a", 0.4358, 0.4028, 0.2154], ["O", "4a", 0.4526, 0.2838, 0.6427], ["O", "4a", 0.4603, 0.0622, 0.0774], ["O", "4a", 0.4917, 0.0058, 0.3422]], "relaxed_in": "r²SCAN+U (U = 2.5 eV on Fe)", "starting_structure": "a calculated one from the Materials Project"}, "ground_state": {"method": "r²SCAN+U", "program": "our DFT code", "energy_above_hull_meV_per_atom": 0, "magnetic_order": "antiferromagnetic"}, "notes_on_the_results": {"notes": ["The highest energy at which K 3p holds most of the states is −13.09 eV, and the next band begins 2.20 eV above that.", "The remaining notes are on the crystal's structure and ground state.", "The crystal's relaxation began in space group P-42_1c with 66 atoms in the primitive cell, and didn't keep that symmetry.", "The electrons with a U may settle in several states, and this is the lowest that a search found in this cell."]}, "run_times": {"this_property": ["Our DFT code, r²SCAN+U single point with density of states (66 atoms, 3×3×3 k-mesh, 6×6×6 k-mesh for the density of states, spin-polarised): 22 min on 16 vCPUs (AMD EPYC)."]}}